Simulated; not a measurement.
{"formula": "Si", "space_group": "Fd-3m", "property": "point defect", "of": {"defect": "Te on Si's site"}, "method": {"name": "r²SCAN supercell at one k-point, searched from several starting structures in PBEsol, corrected for its size, and set against HSE06's band edges, with the energies of the states that are stable or nearly so from a larger supercell of 128 atoms", "program": "VASP 6.6.1, with our DFT code for the band edges and the permittivity, and pydefect 0.10.1 for the correction", "known_error": "This sort of defect wasn't checked systematically, but donors' levels deeper than 0.1 eV were 0.4 eV from measured ones on average, and anion vacancies' 0.6 eV; formation energies were 0.5 eV off for Schottky and Frenkel pairs, nearly all in halides, and a like calculation of neutral oxygen vacancies was 0.8 eV off; those tests had no larger supercell."}, "notes": ["Charges from +2 to 0 were calculated, in a supercell of 54 atoms whose images lie 11.5 Å apart. There, at one mean-value k-point, away from Γ, VASP relaxed eight defect structures with PBEsol, and then, with r²SCAN, the best at each charge that the defect held. A relaxation stops, often at its first step in the second functional, once it is predicted to gain under 4 meV more in the first or 8 meV in the second, and that gain is counted. One that runs out of steps may have up to 50 meV left. The size correction (after Kumagai and Oba) uses a static permittivity of 11.7.", "Only the nearest neighbours are listed, so longer bonds may be left out."], "caution": "Some of these results are doubtful; see the notes after them.", "structure": {"origin_choice": 2, "cell": {"a": 5.444}, "sites": [["Si", "8a", 0.125, 0.125, 0.125]], "relaxed_in": "r²SCAN", "starting_structure": "a measured one from the Crystallography Open Database"}, "values": {"host_band_gap_eV": 1.15, "stable_charges": [2, 1, 0], "further_charges_may_be_stable": true, "transition_levels": [{"charges": "+2/+1", "above_valence_band_eV": 0.65, "below_conduction_band_eV": 0.5}, {"charges": "+1/0", "above_valence_band_eV": null, "below_conduction_band_eV": null}], "formation_energy_with_fermi_level_at_valence_band_top_eV": {"+2": 0.82, "+1": 1.47, "0": 2.45}, "formation_energy_with_fermi_level_in_mid_gap_eV": 1.96, "growth_for_these_energies": {"favours_the_defect": "most", "chemical_potentials_from_elements_at_0_K_eV": {"Te": -0.21, "Si": 0.0}, "in_equilibrium_with": ["solid Si₂Te₃ from our own calculations"]}, "unpaired_electrons": {"+2": 0, "+1": 1, "0": 0}, "capture_of_a_carrier": {"charge_before": 1, "captures": "hole", "zero_phonon_line_eV": 0.65, "relaxation_energy_eV": 0.05, "mean_phonon_energy_meV": null, "huang_rhys_factor": null, "classical_barrier_to_nonradiative_capture_eV": null, "emission_peak_if_radiative_eV": 0.6, "emission_width_at_300_K_eV": 0.12}}, "measured": ["Measured on Si (Fd-3m): defect level above the valence band 0.73 eV (for Te, double donor, Te+/Te2+ (A-center), optical threshold, approximate, photo-ESR).", "Measured on Si (Fd-3m): defect level below the conduction band 0.2 eV (for Te, double donor, substitutional).", "Measured on Si (Fd-3m): defect level below the conduction band 0.19 eV (for Te, double donor, D0 to D+, DLTS).", "Measured on Si (Fd-3m): defect level below the conduction band 198.8 meV (for Te, double donor, neutral centre (0/+), isolated, ground state 1s(A1))."], "ground_state": {"method": "r²SCAN", "program": "our DFT code", "energy_above_hull_meV_per_atom": 0, "magnetic_order": "none"}, "notes_on_the_results": {"notes": ["Aligned by the mean electrostatic potential, HSE06's valence-band top lies 0.27 eV below r²SCAN's, and its conduction-band bottom 0.09 eV above r²SCAN's, whose gap is 0.79 eV with the supercell's settings. Unless it is said below, a deep level stays put while those edges move, so its depth changes by that edge's shift.", "With r²SCAN, VASP also relaxed the states that are stable or nearly so in a larger supercell, of 128 atoms whose images lie 15.4 Å apart, and corrected them likewise. That changed their energies by −0.02 eV at +2, −0.02 eV at +1 and −0.10 eV at 0. The results include those changes, while the structures, the relaxation that follows a capture and any other state's energy are the first cell's. Counting from the valence-band top, the first cell alone gave (+2/+1) at 0.65 eV; (+1/0) at 1.07 eV. Not all of that is settled.", "It isn't clear whether one of its orbitals shifts with a band edge from r²SCAN to HSE06, which leaves its donor level and its acceptor level unsettled.", "At a charge of +2, it has 4 Si at 2.62 Å, where Si had 4 Si at 2.36 Å. At a charge of +1, with one unpaired electron and 60% of the atoms' spin on two Si and one Te, it has 4 Si at 2.63 Å, where Si had 4 Si at 2.36 Å. At a charge of 0, it has 4 Si at 2.63 to 2.66 Å, where Si had 4 Si at 2.36 Å.", "At a charge of +1 the defect can capture a hole from the valence-band top, which frees 0.65 eV. The atoms then move, by 0.9 amu^½ Å in mass-weighted distance, and give 0.05 eV to phonons, so the emission peaks at 0.60 eV. They relax too little within the cell for the phonons' energy to be told from noise, but by a classical estimate the band is 0.12 eV wide at half its height at 300 K. As it came, that energy is 47 meV, for a Huang–Rhys factor of 1.2, which is only for information. The two states' parabolas cross 1.6 eV up, which is the classical barrier to capture without light. Any error in HSE06's gap passes into these energies. With so little relaxation the barrier can't be told from noise either. In our tests in GaN, this method's emission peaks were 0.15 to 0.9 eV too low.", "No run was made at a negative charge, since the search stops where PBEsol shows no level of the defect's own for more electrons, so such a state isn't ruled out.", "These numbers aren't settled, and are only for information. Counted from the valence-band top, the runs put the level (+1/0) at 0.99 eV.", "The remaining notes are on the crystal's structure and ground state.", "At its size, the gap in r²SCAN is typically 20 to 40% too narrow, by our tests, and can be under half the real one."]}, "run_times": {"this_property": ["Our DFT code, r²SCAN single point (2 atoms, 6×6×6 k-mesh): 5 s on 4 vCPUs (Intel Xeon).", "Our DFT code, HSE06 single point with band energies (2 atoms, 7×7×7 k-mesh, bands at 3 k-points): 4 s on 16 vCPUs (Intel Xeon).", "Our DFT code, r²SCAN single point with band energies (2 atoms, 432 k-points, bands at 4 k-points): 5 s on 4 vCPUs (Intel Xeon).", "Our DFT code, r²SCAN DFPT Γ-point phonons, permittivity and Born charges with their ground state (2 atoms, 7×7×7 k-mesh, 12×12×12 k-mesh for the density and further k-points of its own for the field's response): 14 s on 4 vCPUs (Intel Xeon).", "pydefect, finite-size charge corrections, 9 runs: 2 to 3 s each on 4 vCPUs, summing to 19 s.", "Its runs, timed or not, include those on the perfect crystal, and any on an element, but not those behind its hull of competing phases."]}}